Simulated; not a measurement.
{"formula": "GdV2O4", "space_group": "C2", "property": "band gap and magnetic moments under pressure", "method": {"name": "r²SCAN+U (U = 1 eV on V), from cells of slightly less and more volume with the shape and atoms relaxed, at 0 K", "program": "dft", "known_error": "In our tests of r²SCAN on nine mostly stiff crystals without moments, the gap's dE/d ln V was on average 1.0 eV from the measured one and its dE/dP 7 meV per GPa, though a soft crystal's error per GPa can be many times that, and those tests say nothing of a magnet's slopes."}, "notes": ["The remaining notes are on the crystal's structure and ground state.", "In our tests on oxides, the gap in r²SCAN with a U missed measured ones by 0.5 eV on average, and was about as often too wide as too narrow.", "r²SCAN+U can choose the wrong magnetic order, or give one to a crystal that really has none.", "With a U, an order of the d orbitals can distort a crystal far more than it really does."], "caution": "Some of these results are doubtful; see the notes after them.", "structure": {"cell": {"a": 9.51, "b": 6.943, "c": 6.81, "beta": 134.21}, "sites": [["Gd", "2a", 0, 0, 0], ["Gd", "2b", 0, 0.2473, 0.5], ["V", "4c", 0.0063, 0.6254, 0.7544], ["V", "4c", 0.2478, 0.8696, 0.7538], ["O", "4c", 0.0019, 0.3365, 0.1851], ["O", "4c", 0.0021, 0.9128, 0.3186], ["O", "4c", 0.1827, 0.5818, 0.681], ["O", "4c", 0.1831, 0.6585, 0.1854]], "relaxed_in": "r²SCAN+U (U = 1 eV on V)", "starting_structure": "a calculated one from the Open Quantum Materials Database"}, "values": {"gap_slope_with_pressure_meV_per_GPa": null, "gap_slope_with_log_volume_eV": null, "least_direct_gap_slope_with_log_volume_eV": null, "log_moment_slope_with_log_volume": 0.1, "hydrostatic_bulk_modulus_GPa": 166}, "ground_state": {"method": "r²SCAN+U", "program": "dft", "energy_above_hull_meV_per_atom": 54, "band_gap_eV": 0.82, "magnetic_order": "antiferromagnetic"}, "notes_on_the_results": {"notes": ["With 2% less and more volume (steps of 0.02 in ln V), and the shape and atoms relaxed, in the same magnetic order, the pressure changes by +3.56 and −3.08 GPa, which is a bulk modulus of 166 GPa. Each 1% of volume changes a by 0.25%, b by 0.53% and c by 0.23%, and the angles too.", "The r²SCAN+U gap changes by +23 meV when squeezed and by −7 meV when stretched. Those make no single slope. The squeezed side alone gives a dE/d ln V of −1.15 eV and the stretched side −0.36, and neither counts as a result.", "The least direct gap changes by +23 meV when squeezed and by −7 meV when stretched. Those make no single slope. The squeezed side alone gives a dE/d ln V of −1.15 eV and the stretched side −0.37, and neither counts as a result.", "The integral of the spin density's size, which is 1.70 μB per atom, changes by −0.23% when squeezed and by +0.17% when stretched, so d ln m/d ln V is 0.10.", "The remaining notes are on the crystal's structure and ground state.", "The crystal's structure is within 0.1 Å of space group Fddd.", "The crystal's relaxation began in space group I4_1/amd with 14 atoms in the primitive cell, and didn't keep that symmetry.", "Against the structure on which the magnetic orders were first compared, the lowest one's relaxation strains the crystal by up to 3.4% and shifts atoms by up to 0.05 Å."]}, "run_times": {"this_property": ["r²SCAN+U relaxation in a fixed cell, 11 runs (28 atoms, 140 k-points, spin-polarised): from 2.5 min (4 steps) to 9.7 min (10 steps) on 16 vCPUs (AMD EPYC), summing to 63 min.", "r²SCAN+U single point with band energies, 3 runs (28 atoms, 140 k-points, spin-polarised): from 1.8 min (bands at 64 k-points) to 2.6 min (bands at 104 k-points) on 16 vCPUs (AMD EPYC), summing to 7.1 min.", "Together these used 19 vCPU-hours."]}}